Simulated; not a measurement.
{"formula": "CeGa3(BO3)4", "space_group": "R32", "property": "refractive index and optical absorption", "method": {"name": "r²SCAN+U by independent particles, moved to HSE06's gap, without excitons, local fields, phonons or spin–orbit coupling", "program": "dft", "known_error": "We have no test on magnets, and in our tests on 54 other crystals with direct gaps over 1.2 eV, it missed the refractive index measured below the gap by 3% on average."}, "notes": ["Spin–orbit coupling, which is left out, splits a partly filled f shell, and may change the gap and this spectrum markedly.", "The onsets share the error of HSE06's gap. We have no test on such magnets, and in our tests on 44 magnetic insulators of 3d metals HSE06 missed the measured gap by 0.7 eV on average.", "The remaining notes are on the crystal's structure and ground state.", "In our tests on UO₂, CeO₂ and CeF₃, the gap in r²SCAN+U was about 1 to 3 eV too narrow (against the measured gaps in Chen and Kaltsoyannis, J. Phys. Chem. C 126, 11426, 2022; Lukens et al., Chemical Science, 2023; and Itoh et al., Journal of Luminescence, 2009).", "r²SCAN+U can choose the wrong magnetic order, or give one to a crystal that really has none."], "caution": "Some of these results are doubtful; see the notes after them.", "values": {"refractive_index_at_long_wavelengths": 1.73, "electronic_permittivity": 3.01, "refractive_index_at_589_nm": 1.75, "refractive_index_at_589_nm_by_polarisation": {"across c": 1.77, "along c": 1.71}, "birefringence_at_long_wavelengths": 0.056, "birefringence_at_589_nm": 0.058, "abbe_number": 81, "onset_of_direct_absorption_at_1_per_μm_eV": 6.04, "onset_above_band_gap_eV": 1.46, "onset_of_direct_absorption_at_10_per_μm_eV": 8.39, "direct_absorption_at_589_nm_per_μm": 0, "efficiency_of_an_ideal_solar_cell_0.5_μm_thick_by_direct_absorption_percent": 0.0}, "structure": {"cell": {"a": 9.516, "c": 7.538}, "sites": [["Ce", "3a", 0, 0, 0], ["Ga", "9d", 0.5529, 0, 0], ["B", "3b", 0, 0, 0.5], ["B", "9e", 0.4437, 0, 0.5], ["O", "9e", 0.5895, 0, 0.5], ["O", "9e", 0.8544, 0, 0.5], ["O", "18f", 0.029, 0.2172, 0.189]], "relaxed_in": "r²SCAN+U (U = 1 eV on Ce)", "starting_structure": "a calculated one from the Alexandria database"}, "ground_state": {"method": "r²SCAN+U", "program": "dft", "energy_above_hull_meV_per_atom": 7, "magnetic_order": "ferromagnetic", "kind_of_order_is_decided_in_this_method": false}, "notes_on_the_results": {"notes": ["Every transition is moved up by 2.56 eV, which makes the least direct gap 4.61 eV, as in HSE06. The band gap in HSE06 is 4.58 eV, and without phonons nothing is absorbed between the two.", "The transition across r²SCAN+U's least direct gap, at Γ, is forbidden or nearly so: its Kane energy 2|p|²/m is under 0.01 eV. No transition at that point up to 3.0 eV higher has a mean Kane energy of 1 eV.", "Direct absorption that is under 1 per μm, but can still matter in a thick piece, begins at the least direct gap of 4.61 eV.", "Some polarisation reaches 1 per μm at 5.88 eV, and at 6.59 eV all of them do, a spread of 0.71 eV. By axis, it is first reached at 6.59 eV across c and 5.88 eV along c.", "Up to 12 eV, the mean ε₂, smoothed by 0.1 eV, has a peak of 3.6 at 10.8 eV.", "The shift exceeds the gap that it corrects, so the strength of the absorption near the edge is uncertain. Where that absorption is strong, the index is uncertain too, even at long wavelengths. In a magnet one shift for all transitions is crude, and those within an ion's own shell, which colour many such crystals, are missing. r²SCAN+U misplaces the f levels of Ce, so the transitions from or to them are unreliable.", "The remaining notes are on the crystal's structure and ground state.", "The magnetic order is undecided, since the lowest states are too close to rank with confidence."]}, "run_times": {"this_property": ["HSE06 single point with band energies (20 atoms, 54 k-points, bands at 3 k-points, spin-polarised): 89 s on 16 vCPUs (AMD EPYC).", "r²SCAN+U single point with independent-particle optics, 2 runs (20 atoms, 6×6×6 k-mesh, spin-polarised): 43 s (1 k-point for the optics, 39 empty bands) and 4.7 min (61 empty bands, k·p interpolation between the k-points) on 16 vCPUs (Intel Xeon).", "Together these used 1.8 vCPU-hours."]}}